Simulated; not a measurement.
{"formula": "TaVMn2Fe2Ge2", "space_group": "P-4m2", "property": "plasma frequency and Fermi velocity", "method": {"name": "r²SCAN", "program": "The DFT code and BoltzTraP2 26.3.1", "known_error": "In our tests on 28 metals, its plasma frequencies missed the measured ones by 13% in the median and were mostly too high, most of all in the magnets Fe and FeSn, at 1.7 and 2.6 times the measured."}, "notes": ["BoltzTraP2 interpolated the bands from 175 irreducible k-points. The sums over the Fermi surface are at 300 K, without spin–orbit coupling. The plasma frequency is Drude's, unscreened. All electrons are taken to have one mean free path λ, which isn't calculated. Correlations that make electrons heavier are left out.", "These are the figures of the magnetic order that is given, and can change much with that order.", "The remaining notes are on the crystal's structure and ground state.", "r²SCAN puts the magnetic metals Cr, Fe and Co too low in energy beside many of their compounds, so one that has been made can seem unstable, most of all where that element is among its competing phases.", "r²SCAN can give a metal moments that are too large, or that the real one lacks, and can choose the wrong order."], "caution": "The crystal's structure or ground state is in some doubt; see the notes after the results.", "values": {"plasma_frequency_eV": 2.4, "rms_fermi_velocity_1e5_m_per_s": 2.3, "resistivity_times_mean_free_path_1e-16_ohm_m2": 21.6, "lowest_plasma_frequency_eV": 2.21, "highest_plasma_frequency_eV": 2.74, "resistivity_times_mean_free_path_along_best_axis_1e-16_ohm_m2": 18.4, "resistivity_times_mean_free_path_along_worst_axis_1e-16_ohm_m2": 23.7, "spin_polarisation_of_current_percent": -17}, "structure": {"cell": {"a": 3.78, "c": 7.684}, "sites": [["Ta", "1a", 0, 0, 0], ["V", "1c", 0.5, 0.5, 0.5], ["Mn", "2g", 0, 0.5, 0.2602], ["Fe", "2g", 0, 0.5, 0.7416], ["Ge", "1b", 0.5, 0.5, 0], ["Ge", "1d", 0, 0, 0.5]], "relaxed_in": "r²SCAN", "starting_structure": "a calculated one from the Open Quantum Materials Database"}, "ground_state": {"method": "r²SCAN", "program": "dft", "energy_above_hull_meV_per_atom": 141, "magnetic_order": "ferrimagnetic", "kind_of_order_is_decided_in_this_method": false}, "notes_on_the_results": {"notes": ["The plasma frequency is 2.21 eV in the ab plane and 2.74 along c, with a root mean square of 2.40.", "The resistivity times λ is 23.7 × 10⁻¹⁶ Ω m² in the ab plane and 18.4 along c, with a harmonic mean of 21.6.", "The mean plasma frequency is 1.55 eV for the majority spin and 1.84 eV for the minority spin, which add in squares. In these sums the two spins have 0.23 and 0.34 states per eV and atom, with root-mean-square velocities of 2.34 and 2.28 × 10⁵ m/s. With one relaxation time, the current's spin polarisation is 17%, in favour of the minority spin.", "The remaining notes are on the crystal's structure and ground state.", "The crystal's relaxation moved far from the starting structure.", "The magnetic order is undecided, since the lowest states are too close to rank with confidence."]}, "run_times": {"this_property": ["r²SCAN single point with band energies, 3 runs (8 atoms, 784 k-points, spin-polarised): from 17 s (bands at 175 k-points) to 35 s (bands at 320 k-points) on 16 vCPUs (AMD EPYC), summing to 70 s.", "BoltzTraP2, band interpolation and Boltzmann transport, 2 runs (8 atoms): 4 s (10 bands, 75 irreducible k-points) and 5 s (11 bands, 175 irreducible k-points) on 4 vCPUs (AMD EPYC).", "Together these used 19 vCPU-minutes."]}}